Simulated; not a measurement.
{"formula": "MgMnSi", "space_group": "P4/nmm", "property": "relaxed structure and formation energy", "method": {"name": "r²SCAN", "program": "dft", "known_error": "On magnetic metals in our tests, it missed measured formation enthalpies by 0.08 eV per atom and volumes by 2% on average. Its competing phases and elements may have used any of our builds. Put on one zero, their energies agreed within 0.13 meV per atom in nine of ten, but about one magnetic run in fifty ended in another state."}, "notes": ["A learned potential took the relaxation's first steps, and DFT finished it. No distortion of lower symmetry was looked for, except any that an order of spins or orbitals brings, so the crystal may be unstable against one.", "The hull is built from a list of measured and predicted phases of these elements, in the same method. Most of those were relaxed by a learned potential and then loosely by DFT, which in a few left the potential's cell as it was.", "In our tests the cohesive energies of 22 transition metals missed by 0.4 eV per atom on average, and a compound carries its elements' errors in proportion.", "The states at the Fermi level are averaged over about 0.1 eV.", "The formation energy is relative to hcp Mg, antiferromagnetic δ-Mn (lower in r²SCAN than its usual form) and diamond Si.", "Our list of phases has no other structure of this formula, so none was compared.", "r²SCAN can give a metal moments that are too large, or that the real one lacks, and can choose the wrong order.", "r²SCAN's large moments on Mn made several metals' volumes over 5% too large in our tests."], "structure": {"origin_choice": 2, "cell": {"a": 3.949, "c": 6.424}, "sites": [["Mg", "2c", 0.25, 0.25, 0.3377], ["Mn", "2a", 0.75, 0.25, 0], ["Si", "2c", 0.25, 0.25, 0.7645]], "relaxed_in": "r²SCAN", "before_relaxation": {"source": "a calculated one from the Alexandria database", "space_group": "P4/nmm", "origin_choice": 2, "cell": {"a": 3.828, "c": 6.393}, "sites": [["Mg", "2c", 0.25, 0.25, 0.337], ["Mn", "2a", 0.75, 0.25, 0], ["Si", "2c", 0.25, 0.25, 0.7738]]}}, "values": {"formation_energy_eV_per_atom": -0.25, "energy_above_hull_meV_per_atom": 33, "cohesive_energy_eV_per_atom": 3.45, "band_gap_eV": 0.0, "states_at_fermi_level_per_eV_per_atom": 0.39, "unenhanced_sommerfeld_coefficient_mJ_per_K2_per_mol_of_atoms": 0.92, "density_g_per_cm3": 3.56, "volume_Å3_per_atom": 16.7, "magnetic_order": "antiferromagnetic", "kind_of_order_is_decided_in_this_method": true, "net_moment_μB_per_formula_unit": 0.0, "dimensions_of_bonding": 3, "is_polar": false, "nearest_neighbours_Å": {"Mn–Si": 2.49, "Mg–Si": 2.74}, "neighbours": {"Mg": "5 Si (1 at 2.74 and 4 at 2.87 Å), 4 Mn at 2.93 Å and 4 Mg at 3.49 Å", "Mn": "4 Si at 2.49 Å, 4 Mn at 2.79 Å and 4 Mg at 2.93 Å", "Si": "4 Mn at 2.49 Å and 5 Mg (1 at 2.74 and 4 at 2.87 Å)"}, "shortest_distances_of_other_pairs_Å": {"Si–Si": 3.95}, "lowest_mixture_of_other_formulas": [{"formula": "Mn5Si3", "space_group": "P6_3/mcm", "share_of_atoms": 0.533, "formation_energy_eV_per_atom": -0.378, "structure_is_from": "the Materials Project"}, {"formula": "Mg2Si", "space_group": "Fm-3m", "share_of_atoms": 0.4, "formation_energy_eV_per_atom": -0.204, "structure_is_from": "the Materials Project"}, {"formula": "Mg", "share_of_atoms": 0.067}], "energy_above_that_mixture_meV_per_atom": 33}, "notes_on_the_results": {"notes": ["The relaxed crystal is itself among the listed phases, one built by analogy with a form of MgMnGe."]}, "run_times": {"relaxation_and_ground_state": ["The learned potential PET-OMat, first guess at the structure, which DFT may not use (6 atoms): 12 s on 4 vCPUs (AMD EPYC).", "r²SCAN single point, 28 runs: from 4 s (6 atoms, 100 k-points, spin-polarised) to 22 s (6 atoms, 968 k-points, spin-polarised) on 4 vCPUs (AMD EPYC), summing to 5.2 min.", "r²SCAN single point, 5 runs (spin-polarised): from 5 s to 9 s (both of those: 12 atoms, 192 k-points, light settings) on 16 vCPUs (AMD EPYC), summing to 39 s.", "r²SCAN relaxation, 6 runs (spin-polarised): from 10 s (6 atoms, 392 k-points, 7 steps) to 19 s (6 atoms, 968 k-points, 9 steps) on 16 vCPUs (AMD EPYC), summing to 77 s.", "r²SCAN single point with band energies (6 atoms, 968 k-points, bands at 209 k-points, spin-polarised): 10 s on 16 vCPUs (AMD EPYC).", "Together these used 55 vCPU-minutes."]}}